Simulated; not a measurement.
{"formula": "Ba2CaMgAl2F14", "space_group": "C2/c", "property": "Bader charges", "method": {"name": "r²SCAN, with Bader's analysis of the density", "program": "our DFT code", "known_error": "In our tests on over 100 crystals, our DFT code's and VASP's mean charges of an element differed by 0.01 e in the median, and by about 0.3 e at most, in perchlorates, where our DFT code's match a calculation with all the electrons."}, "notes": ["A Bader charge is not an oxidation state: in a salt it's usually smaller, and in an alloy it also counts how the atoms share the space.", "Our own script averages the atoms' charges, and gives any maximum of the density on a bond between two like atoms of a non-metal or metalloid to those atoms.", "The remaining notes are on the crystal's structure and ground state.", "The gap of a halide in r²SCAN is typically 25 to 35% too narrow, by our tests."], "structure": {"cell": {"a": 13.57, "b": 5.198, "c": 14.58, "beta": 92.08}, "sites": [["Ba", "8f", 0.192, 0.4618, 0.1179], ["Ca", "4e", 0, 0.938, 0.25], ["Mg", "4a", 0, 0, 0], ["Al", "8f", 0.116, 0.4949, 0.3785], ["F", "8f", 0.0072, 0.4403, 0.6592], ["F", "8f", 0.0663, 0.0522, 0.1192], ["F", "8f", 0.0783, 0.3124, 0.4765], ["F", "8f", 0.1124, 0.2114, 0.9492], ["F", "8f", 0.1271, 0.218, 0.3063], ["F", "8f", 0.1587, 0.3017, 0.7847], ["F", "8f", 0.2406, 0.459, 0.422]], "relaxed_in": "r²SCAN", "starting_structure": "a measured one from the Crystallography Open Database"}, "values": {"mean_charges_e": {"Ba": 1.77, "Ca": 1.7, "Mg": 1.8, "Al": 2.63, "F": -0.88}, "mean_basin_volumes_Å3": {"Ba": 23.3, "Ca": 11.3, "Mg": 4.5, "Al": 3.0, "F": 13.5}}, "ground_state": {"method": "r²SCAN", "program": "our DFT code", "energy_above_hull_meV_per_atom": 0, "magnetic_order": "none"}, "run_times": {"this_property": ["Our DFT code, r²SCAN single point with Bader charges (40 atoms, 80 k-points): 23 s on 16 vCPUs (AMD EPYC)."]}}